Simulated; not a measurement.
{"formula": "Au7In2SnBi2", "space_group": "C2/m", "property": "orbital make-up of the electronic states", "method": {"name": "r²SCAN, with Löwdin's projections of the states", "program": "our DFT code", "known_error": "In our tests on 61 crystals, our DFT code and VASP agreed within 0.05 eV on a centre and 1 point on a share nine times in ten, but another choice of orbitals often changes a share by 10 to 60% of itself, and typically moves a centre by 0.1 eV, or by 0.3 for an early metal's d and 0.7 for a metal's p."}, "notes": ["Our DFT code projects the states on free atoms' orbitals, made orthogonal by Löwdin's method, and our own script averages over energy, so counts and shares are approximate.", "A shell's centre is the mean energy of the middle 80% of its filled states, over all its element's atoms, and its marks are the means around their 10% and 90% points. Its count includes its share of the bonds, so a formally empty shell has one too.", "Energies are from the Fermi level, and states are counted down to −12 eV, or −17 for In 5s, In 5p, Sn 5s, Sn 5p, Bi 6s and Bi 6p. A shell may have gaps between its marks, so its centre is a mean and needn't be a level. Weight in a distant band can pull a mark far out, and the centre too.", "Densities of states are of both spins, and are converged to about 5%, except beside narrow peaks and in dips. Those at the Fermi level are averaged over about 0.1 eV, so beside a steep edge they take in its tail.", "The rest of the states lies in shells that aren't named, such as most elements' outer s, or in no orbital, as between the atoms. Most metals' empty p shells aren't projected on, so their neighbours' counts and shares take in part of that weight.", "These states are calculated without spin–orbit coupling, which would split Au 5d, Bi 6p, In 5p and Sn 5p."], "values": {"filled_shells": {"Au 5d": {"electrons_per_atom": 9.7, "centre_eV": -4.64, "lower_mark_eV": -6.0, "upper_mark_eV": -3.2}, "In 5s": {"electrons_per_atom": 1.4, "centre_eV": -5.46, "lower_mark_eV": -7.8, "upper_mark_eV": -1.1}, "In 5p": {"electrons_per_atom": 2.0, "centre_eV": -3.26, "lower_mark_eV": -7.3, "upper_mark_eV": -0.5}, "Sn 5s": {"electrons_per_atom": 1.7, "centre_eV": -7.15, "lower_mark_eV": -10.0, "upper_mark_eV": -1.4}, "Sn 5p": {"electrons_per_atom": 2.8, "centre_eV": -4.06, "lower_mark_eV": -7.1, "upper_mark_eV": -0.5}, "Bi 6s": {"electrons_per_atom": 1.9, "centre_eV": -10.94, "lower_mark_eV": -12.4, "upper_mark_eV": -4.7}, "Bi 6p": {"electrons_per_atom": 3.2, "centre_eV": -3.08, "lower_mark_eV": -6.3, "upper_mark_eV": -0.5}}, "states_at_the_fermi_level_per_eV_per_atom": 0.38, "mean_states_per_eV_per_atom_in_ranges_from_the_fermi_level": {"−1.5 to 0 eV": 0.4, "−0.3 to 0 eV": 0.42, "0 to 0.3 eV": 0.39, "0 to 1.5 eV": 0.37}, "shares_at_the_fermi_level_percent": {"Bi 6p": 23, "In 5p": 18, "Au 5d": 17, "Sn 5p": 13, "In 5s": 4, "Sn 5s": 2, "Bi 6s": 1, "the rest": 23}, "states_at_the_fermi_level_per_eV_per_atom_of_its_element": {"Au 5d": 0.11, "In 5s": 0.092, "In 5p": 0.4, "Sn 5s": 0.11, "Sn 5p": 0.57, "Bi 6s": 0.017, "Bi 6p": 0.51}}, "structure": {"cell": {"a": 6.016, "b": 5.858, "c": 15.856, "beta": 94.78}, "sites": [["Au", "2a", 0, 0, 0], ["Au", "4i", 0.1182, 0, 0.424], ["Au", "8j", 0.2109, 0.2489, 0.8609], ["In", "4i", 0.0668, 0, 0.2549], ["Sn", "2b", 0, 0.5, 0], ["Bi", "4i", 0.3846, 0, 0.5875]], "relaxed_in": "r²SCAN", "starting_structure": "a calculated one from the Alexandria database"}, "ground_state": {"method": "r²SCAN", "program": "our DFT code", "energy_above_hull_meV_per_atom": 106, "magnetic_order": "none"}, "notes_on_the_results": {"notes": ["Within 1.5 eV of the Fermi level the density of states, per eV and atom and averaged over about 0.1 eV, is highest (0.43) at −0.65 eV. Within 1.5 eV of the Fermi level it is lowest (0.34) at +0.80 eV."]}, "run_times": {"this_property": ["Our DFT code, r²SCAN single point with density of states (12 atoms, 243 k-points, 1,280-point k-mesh for the density of states): 57 s on 16 vCPUs (Intel Xeon)."]}}